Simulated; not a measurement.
{"series": "V on Li's site in different crystals", "what_changes": "the host, in order of its band gap", "about": "These values are gathered from the members' own records, and the series may have further members that aren't given here. A pair of members is compared in the methods that have both. The methods disagree on it if two put it in opposite orders, each by more than any stated margin, and it's otherwise too close to tell if one is within that margin. Signs are counted likewise. A percentage is null where the mean size is within the margin. Agreement between methods doesn't show that they're right.", "quantities": [{"quantity": "the donor level, at which it stops being positive, in eV below the conduction-band bottom", "methods_and_checks": ["Each member is one guest atom in a supercell at one k-point, corrected for the cell's size, and usually by a larger cell in r²SCAN, which in narrow gaps has four. With VASP its structures were searched for in PBEsol and relaxed in r²SCAN, with rVV10 where that is named. The hybrids HSE06 and DD-RSH-CAM, in our DFT code, start mainly from those and from each other's, and r²SCAN's levels are set against HSE06's band edges, so the three aren't independent. Spin–orbit coupling is left out. Where an element has several sites, members may be on different ones. A value that isn't settled is left out, and the members' own records have further doubts. On 104 measured levels r²SCAN was 14% of the gap off on average, which passed our mark. It missed on 3d metals on a site and in Ge. On 105 measured levels HSE06 was 13% of the gap off on average, which passed our mark. It missed on 3d metals on a site, on interstitials and in Ge. On 98 measured levels DD-RSH-CAM was 16% of the gap off on average, which passed our mark. It missed on 3d metals on a site, on interstitials, in Ge, on single acceptors, on interstitial hydrogen and on 3d metals. The tests of the method as it's run here weren't blind: the calculation, and our rules for which values count, were refined after results on those cases had been seen, though nothing was fitted to them. In earlier blind tests against measurement, all three passed our mark on hydrogen and missed it on single donors, and r²SCAN passed it on 3d metals and missed it on single acceptors. A level in the gap is never negative, so the tally of signs says nothing here."], "members": [{"member": "LiNbO3 (R3c)", "note": "It is (+1/−1) in HSE06. It isn't settled in r²SCAN.", "HSE06": 0.4, "DD-RSH-CAM": 0.82}, {"member": "LiTaO3 (R3c)", "r²SCAN": 0.48, "HSE06": 0.23, "DD-RSH-CAM": 0.46}], "agreement": {"margin": 0.05, "all methods": {"on_each_member's_sign": {"agree": 2, "disagree": 0}, "on_each_pair's_order": {"agree": 1, "disagree": 0}}, "DD-RSH-CAM against HSE06": {"on_each_member's_sign": {"agree": 2, "disagree": 0}, "on_each_pair's_order": {"agree": 1, "disagree": 0}, "mean_difference": 0.325, "mean_absolute_difference_as_percent_of_the_mean_size": 103.2, "mean_absolute_difference_in_changes_between_members_as_percent_of_their_mean_size": 111.8}}}, {"quantity": "the acceptor level, at which it turns negative, in eV above the valence-band top", "methods_and_checks": ["Each member is one guest atom in a supercell at one k-point, corrected for the cell's size, and usually by a larger cell in r²SCAN, which in narrow gaps has four. With VASP its structures were searched for in PBEsol and relaxed in r²SCAN, with rVV10 where that is named. The hybrids HSE06 and DD-RSH-CAM, in our DFT code, start mainly from those and from each other's, and r²SCAN's levels are set against HSE06's band edges, so the three aren't independent. Spin–orbit coupling is left out. Where an element has several sites, members may be on different ones. A value that isn't settled is left out, and the members' own records have further doubts. On 104 measured levels r²SCAN was 14% of the gap off on average, which passed our mark. It missed on 3d metals on a site and in Ge. On 105 measured levels HSE06 was 13% of the gap off on average, which passed our mark. It missed on 3d metals on a site, on interstitials and in Ge. On 98 measured levels DD-RSH-CAM was 16% of the gap off on average, which passed our mark. It missed on 3d metals on a site, on interstitials, in Ge, on single acceptors, on interstitial hydrogen and on 3d metals. The tests of the method as it's run here weren't blind: the calculation, and our rules for which values count, were refined after results on those cases had been seen, though nothing was fitted to them. In earlier blind tests against measurement, all three passed our mark on hydrogen and missed it on single donors, and r²SCAN passed it on 3d metals and missed it on single acceptors. A level in the gap is never negative, so the tally of signs says nothing here."], "members": [{"member": "LiNbO3 (R3c)", "note": "It is (+1/−1) in HSE06. It is (0/−2) in DD-RSH-CAM. It isn't settled in r²SCAN.", "HSE06": 4.73, "DD-RSH-CAM": 5.44}, {"member": "LiTaO3 (R3c)", "note": "It is (0/−2) in r²SCAN. It isn't settled in HSE06 and DD-RSH-CAM.", "r²SCAN": 5.31}]}, {"quantity": "formation energy from the elements at 0 K, with the Fermi level in mid-gap, in eV", "methods_and_checks": ["The guest comes from its element at 0 K, and any atom that it replaces returns to its own, so no compound limits their chemical potentials. The Fermi level is in the middle of HSE06's gap, and each method has its own lowest charge there. The elements have r²SCAN's structures and magnetic orders in each method, but for weak moments and moves worth under 0.05 eV, and any change that r²SCAN found in a larger supercell is added in each. Unless it's noted otherwise, the r²SCAN and rev-vdW-DF2 values are VASP's, shifted by our DFT code's difference from it on single points in r²SCAN. The HSE06 value comes from the same code and supercells as its levels, with no dispersion forces. The rev-vdW-DF2 value comes from single points in VASP on r²SCAN's structures and spins, at each charge within 0.5 eV of the lowest in r²SCAN. HSE06's and rev-vdW-DF2's formation energies haven't been checked against measurements."], "members": [{"member": "LiNbO3 (R3c)", "note": "The charge in mid-gap is +3 in r²SCAN, +3 in HSE06, +4 in rev-vdW-DF2. HSE06's value rests on elemental V, and a hybrid is poorly suited to a metal with partly filled d bands.", "r²SCAN": -2.43, "HSE06": -2.79, "rev-vdW-DF2": -2.01}, {"member": "LiTaO3 (R3c)", "note": "The shift of VASP's values is 0.21 eV downwards.", "r²SCAN": -1.42, "rev-vdW-DF2": -0.92}], "agreement": {"margin": 0.1, "all methods": {"on_each_member's_sign": {"agree": 2, "disagree": 0}, "on_each_pair's_order": {"agree": 1, "disagree": 0}}, "rev-vdW-DF2 against r²SCAN": {"on_each_member's_sign": {"agree": 2, "disagree": 0}, "on_each_pair's_order": {"agree": 1, "disagree": 0}, "mean_difference": 0.46, "mean_absolute_difference_as_percent_of_the_mean_size": 23.9, "mean_absolute_difference_in_changes_between_members_as_percent_of_their_mean_size": 7.9}}}]}